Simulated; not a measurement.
{"formula": "Na4CuO3", "space_group": "Cc", "property": "magnetic ground state among collinear orders", "method": {"name": "r²SCAN+U (U = 3 eV on Cu)", "program": "dft", "known_error": "It can choose the wrong order, or give one to a crystal that really has none, and on three antiferromagnets of divalent Cu in our tests, r²SCAN with a U made the strongest coupling 1.3 to 1.9 times the measured one. Its competing phases and elements may have used any of our builds. Put on one zero, their energies agreed within 0.13 meV per atom in nine of ten, but about one magnetic run in fifty ended in another state."}, "notes": ["The moments are spins alone, and a site's is that within a sphere whose radius is about 0.4 of its atom's shortest bond.", "A label such as O1 counts that element's sites, in the structure's order.", "In our tests on ten oxides and oxychlorides of divalent Cu, the gap in r²SCAN with a U missed measured ones by 0.4 eV on average, and was from 1.0 too narrow to 0.4 too wide."], "caution": "Some of these results are doubtful; see the notes after them.", "structure": {"cell": {"a": 11.065, "b": 5.687, "c": 8.028, "beta": 114.05}, "sites": [["Na", "4a", 0, 0.1555, 0], ["Na", "4a", 0.0978, 0.2831, 0.7209], ["Na", "4a", 0.1747, 0.1682, 0.404], ["Na", "4a", 0.4032, 0.1508, 0.8115], ["Cu", "4a", 0.2695, 0.3569, 0.1218], ["O", "4a", 0.1025, 0.4924, 0.98], ["O", "4a", 0.2203, 0.0517, 0.1627], ["O", "4a", 0.4355, 0.4942, 0.2089]], "relaxed_in": "r²SCAN+U (U = 3 eV on Cu)", "starting_structure": "a calculated one from the Materials Project"}, "values": {"magnetic_order": "ferromagnetic", "kind_of_order_is_decided_in_this_method": false, "net_moment_μB_per_formula_unit": 1.0, "magnetisation_T": 0.1, "site_moments_μB": {"Cu": 0.59, "O1": 0.13, "O2": 0.12, "O3": 0.11}}, "ground_state": {"method": "r²SCAN+U", "program": "dft", "energy_above_hull_meV_per_atom": 28}, "notes_on_the_results": {"notes": ["The lowest orders that were compared lie within 1 meV per magnetic atom of each other, so in this method the crystal would order only below about 10 K, if at all, unless other pairs of spins couple more strongly.", "The magnetic order is undecided, since the lowest states are too close to rank with confidence. One of them has opposed spins and no net moment, and the values are for another.", "This is the lowest state found from 11 collinear starts. The gap depends on the order: in r²SCAN+U and on the same k-points, another state, with opposed spins and no net moment, has a gap that is 0.06 eV wider.", "The electrons with a U may settle in several states, and this is the lowest that a search found in this cell."]}}